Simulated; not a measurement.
{"subject": "Diffusion of Al as an interstitial along the (10-12) twin boundary of TaN (WC type)", "series": ["Interstitials diffusing along the (10-12) twin boundary of TaN (WC type), in which the moving element changes", "Diffusion of Al as an interstitial along grain boundaries of TaN (WC type), in which the boundary changes"], "method": "Plane-wave PAW r²SCAN, at a cutoff of 510 eV, with no spin–orbit coupling, zero-point energy, tunnelling or entropy. The periodic cell has 176 sites and one defect, 8.3 Å from its images. Its size is fixed, as are the atoms at its second boundary, 14.3 Å away. The perfect crystal's cell has 128 sites, and meshes that are about as dense. The perfect crystal's lowest form was also relaxed in r²SCAN in a cell of 432 sites. That changes its lowest energy by -0.43 eV in r²SCAN, and the segregation energies count from there. PBEsol and RPBE take r²SCAN's change. The perfect crystal's barriers are still the smaller cell's. A learned potential proposed the defect's forms and the hops between them, some of several atoms at once, within about 4.5 Å of the boundary. An optimiser of ours then relaxed on r²SCAN's forces the forms that might be lowest, and the forms and saddles of the lowest routes, aiming at 0.03 eV/Å, on 5 k-points and with a Gaussian smearing of 0.25 eV. Those runs had no spin. For some lesser hop it found only a path that stays under the route's top, and no saddle. Hops in which atoms pass from site to site in a ring round the cell were left out. Each relaxed hop was traced from end to end, in steps that move no atom by more than about 1 Å, so a short one may have no points but its ends and its top. No frequencies were calculated. Each energy is a single point on 29 k-points, with a search for lower electronic states, extrapolated from a smearing of 0.15 eV. There the program solves a few k-points and interpolates to the rest, and the search's trials take a coarser mesh. The other methods are such single points on r²SCAN's deciding structures, on 29 k-points, scaled to their own volume of TaN: PBEsol (480 eV, lengths × 0.9954) and RPBE (480 eV, lengths × 1.0098). Lengths, charges and moments are r²SCAN's. A route is a chain of hops that carries Al on without end, at least partly along the named direction, and its migration barrier is its highest point over that defect's lowest form. Each migration barrier counts from the lowest state in its own cell, so where the boundary binds the mover it can have a higher one than the crystal and still carry more.", "known_errors": "In random cases without a gap, a second search, twice as hard and on another potential, changed the easiest direction's value by 0.03 eV on average (2% of the mean value), and by over 0.1 eV in 4 of 32, and the other direction's by 0.02 eV on average (1% of the mean value), and by over 0.1 eV in 3 of 32. In tests, mostly of metals' grain boundaries, a new search in a cell of about twice the area changed the easiest direction's value by 0.15 eV on average (8% of the mean value), and by over 0.1 eV in 7 of 12, and the other direction's by 0.13 eV on average (6% of the mean value), and by over 0.1 eV in 3 of 11. One ordered boundary or interface at 0 K isn't a real one, which is more disordered and has many routes. ", "lab_check": "Too few measurements could be compared to pass or fail our migration barriers in conducting compounds. The mean error of r²SCAN was 1.56 eV for 3 loosely measured activation energies of guests in films of TiN (205% of their size, with all of ours too high). Such measurements disagree widely, and a film may have open gaps between its grains.", "clean_boundary": {"method": "r²SCAN", "crystal": "WC type", "disorientation_deg": 82.25, "energy_J_m2": 1.331, "excess_volume_A": 0.49, "work_of_separation_J_m2": 5.27, "roomiest_hole_radius_A": 2.19, "roomiest_hole_radius_in_the_bulk_A": 1.84, "repeat_in_coincidence_cells": 1, "found_by": "A search of 13,492 trials on interatomic potentials, ranked by the learned PET-MAD, varied the grains' slide, the boundary's number of atoms and its repeat, at the crystal's composition. r²SCAN relaxed the lowest candidates, and this is the lowest of those that ended soundly, or the simplest that ties with it."}, "doubts": ["Some of these results are doubtful; see the notes after them."], "in_the_perfect_crystal": [{"defect": "Al as an interstitial", "searched": {"PET-MAD": {"starts": 39, "forms": 6, "paths": 60}, "r²SCAN": {"forms": 3, "paths": 3, "further_tops_looked_at": 2}}, "forms": [{"form": "A", "Al": {"neighbours_A": {"N": [1.8, 1.8, 1.8]}, "next_atom_beyond_those_A": 2.38, "Voronoi_volume_A3": 8.1, "Bader_charge_e": 1.55}, "over_the_lowest_form_eV": {"r²SCAN": 0.0}}, {"form": "B", "Al": {"neighbours_A": {"N": [1.92, 1.92, 1.92], "Ta": [2.23, 2.27]}, "next_atom_beyond_those_A": 2.95, "Voronoi_volume_A3": 10.4, "Bader_charge_e": 2.26}, "atoms_between_sites": ["Al", "Ta", "Ta"], "host_atoms_well_off_their_sites": 2, "over_the_lowest_form_eV": {"r²SCAN": 0.95}}], "main_hops": [{"hop": 1, "between_forms": ["B", "B"], "atoms_that_move_A": [["Ta", 0.53]], "Ta_at_the_top": {"neighbours_A": {"N": [2.05, 2.15, 2.15, 2.37], "Ta": [2.31, 2.41]}, "next_atom_beyond_those_A": 2.85, "Voronoi_volume_A3": 11.4, "Bader_charge_e": 1.14, "moment_muB": 0.17}, "top_over_its_two_ends_eV": {"r²SCAN": [0.34, 0.34]}, "top_over_the_lowest_form_eV": {"r²SCAN": 1.29}}, {"hop": 2, "between_forms": ["B", "A"], "atoms_that_move_A": [["Al", 1.84], ["Ta", 1.41], ["Ta", 0.99]], "Al_at_the_top": {"neighbours_A": {"N": [1.76, 1.76]}, "next_atom_beyond_those_A": 2.27, "Voronoi_volume_A3": 9.8, "Bader_charge_e": 1.82}, "top_over_its_two_ends_eV": {"r²SCAN": [1.78, 2.73]}, "top_over_the_lowest_form_eV": {"r²SCAN": 2.73}}], "lowest_route_in_any_direction": {"hops_in_a_repeat": 3, "repeat_A": 2.94, "highest_hop": 2, "migration_barrier_eV": {"r²SCAN": 2.73, "PBEsol": 2.67, "RPBE": 2.27}}}], "at_the_boundary": [{"defect": "Al as an interstitial", "searched": {"PET-MAD": {"starts": 120, "forms": 31, "paths": 584}, "r²SCAN": {"forms": 12, "paths": 11, "further_tops_looked_at": 24}}, "forms": [{"form": "A", "Al": {"height_A": 1.02, "neighbours_A": {"N": [1.86, 1.87, 1.87]}, "next_atom_beyond_those_A": 2.32, "Voronoi_volume_A3": 8.9, "Bader_charge_e": 2.44}, "atoms_between_sites": ["Al", "Ta"], "host_atoms_well_off_their_sites": 1, "over_the_lowest_form_eV": {"r²SCAN": 0.0}}, {"form": "B", "Al": {"height_A": 1.73, "neighbours_A": {"N": [1.83, 2.0, 2.0]}, "next_atom_beyond_those_A": 2.48, "Voronoi_volume_A3": 10.5}, "atoms_between_sites": ["Al", "N"], "host_atoms_well_off_their_sites": 1, "over_the_lowest_form_eV": {"r²SCAN": 0.14}}, {"form": "C", "Al": {"height_A": 0.1, "neighbours_A": {"N": [2.13, 2.13]}, "next_atom_beyond_those_A": 2.4, "Voronoi_volume_A3": 13.4, "Bader_charge_e": 1.28}, "atoms_between_sites": ["Al", "Ta"], "host_atoms_well_off_their_sites": 1, "over_the_lowest_form_eV": {"r²SCAN": 0.3}}, {"form": "D", "Al": {"height_A": 1.44, "neighbours_A": {"N": [1.91, 1.95, 2.04, 2.09, 2.27]}, "next_atom_beyond_those_A": 2.48, "Voronoi_volume_A3": 9.5, "Bader_charge_e": 2.42}, "antisites": ["Al on Ta"], "atoms_between_sites": ["Ta", "Ta"], "host_atoms_well_off_their_sites": 2, "over_the_lowest_form_eV": {"r²SCAN": 0.97}}, {"form": "E", "Al": {"height_A": 1.36, "neighbours_A": {"N": [2.05, 2.05, 2.22, 2.27, 2.27]}, "next_atom_beyond_those_A": 2.66, "Voronoi_volume_A3": 12.5, "Bader_charge_e": 1.9}, "antisites": ["Al on Ta"], "atoms_between_sites": ["Ta", "Ta"], "host_atoms_well_off_their_sites": 2, "over_the_lowest_form_eV": {"r²SCAN": 1.54}}, {"form": "F", "Al": {"height_A": 1.43, "neighbours_A": {"N": [1.91]}, "next_atom_beyond_those_A": 2.52, "Voronoi_volume_A3": 14.6}, "atoms_between_sites": ["Al", "N", "Ta"], "host_atoms_well_off_their_sites": 2, "over_the_lowest_form_eV": {"r²SCAN": 2.72}}, {"form": "G", "Al": {"height_A": 0.5, "neighbours_A": {"N": [2.05], "Ta": [2.44, 2.52, 2.55, 2.72, 2.72]}, "next_atom_beyond_those_A": 2.83, "Voronoi_volume_A3": 15.2, "Bader_charge_e": 1.01}, "atoms_between_sites": ["Al", "N", "Ta"], "host_atoms_well_off_their_sites": 2, "over_the_lowest_form_eV": {"r²SCAN": 2.75}}], "main_hops": [{"hop": 1, "between_forms": ["C", "C"], "atoms_that_move_A": [["Al", 2.93], ["Ta", 1.23], ["Ta", 1.23]], "Al_at_the_top": {"height_A": 0.01, "neighbours_A": {"N": [1.88]}, "next_atom_beyond_those_A": 2.4, "Voronoi_volume_A3": 13.1, "Bader_charge_e": 0.91}, "top_over_its_two_ends_eV": {"r²SCAN": [0.16, 0.16]}, "top_over_the_lowest_form_eV": {"r²SCAN": 0.46}}, {"hop": 2, "between_forms": ["F", "G"], "atoms_that_move_A": [["N", 1.56], ["Al", 0.98]], "Al_at_the_top": {"height_A": 1.06, "neighbours_A": {"N": [1.97]}, "next_atom_beyond_those_A": 2.44, "Voronoi_volume_A3": 15.0, "Bader_charge_e": 1.08}, "top_over_its_two_ends_eV": {"r²SCAN": [1.48, 1.45]}, "top_over_the_lowest_form_eV": {"r²SCAN": 4.2}}, {"hop": 3, "between_forms": ["A", "D"], "atoms_that_move_A": [["Al", 2.79], ["Ta", 1.98], ["Ta", 1.27], ["Ta", 1.18]], "Al_at_the_top": {"height_A": 0.18, "neighbours_A": {"N": [1.75, 1.75, 1.8]}, "next_atom_beyond_those_A": 2.39, "Voronoi_volume_A3": 10.4, "Bader_charge_e": 2.38}, "top_over_its_two_ends_eV": {"r²SCAN": [4.29, 3.32]}, "top_over_the_lowest_form_eV": {"r²SCAN": 4.29}}, {"hop": 4, "between_forms": ["B", "F"], "atoms_that_move_A": [["Al", 2.62], ["Ta", 1.49]], "Al_at_the_top": {"height_A": 1.41, "neighbours_A": {"N": [1.96]}, "next_atom_beyond_those_A": 2.35, "Voronoi_volume_A3": 12.3, "Bader_charge_e": 1.45}, "top_over_its_two_ends_eV": {"r²SCAN": [4.28, 1.71]}, "top_over_the_lowest_form_eV": {"r²SCAN": 4.43}}, {"hop": 5, "between_forms": ["E", "D"], "atoms_that_move_A": [["Ta", 3.39], ["Ta", 1.29], ["Ta", 1.15]], "Ta_at_the_top": {"height_A": 0.08, "neighbours_A": {"N": [1.92, 1.93]}, "next_atom_beyond_those_A": 2.28, "Voronoi_volume_A3": 13.3}, "top_over_its_two_ends_eV": {"r²SCAN": [4.09, 4.65]}, "top_over_the_lowest_form_eV": {"r²SCAN": 5.62}}], "lowest_route_along_[1-210]": {"hops_in_a_repeat": 1, "repeat_A": {"[1-210]": 2.94, "[10-1-1]": 0.0}, "highest_hop": 1, "migration_barrier_eV": {"r²SCAN": 0.46, "PBEsol": 0.35, "RPBE": 0.38}}, "lowest_route_along_[10-1-1]": {"hops_in_a_repeat": 10, "repeat_A": {"[1-210]": 0.0, "[10-1-1]": 5.85}, "highest_hop": 5, "migration_barrier_eV": {"r²SCAN": 5.62, "PBEsol": 5.5, "RPBE": 5.03}}}], "result": {"in the perfect crystal": {"migration_barrier_eV": {"r²SCAN": 2.73, "PBEsol": 2.67, "RPBE": 2.27}}, "along [1-210]": {"migration_barrier_eV": {"r²SCAN": 0.46, "PBEsol": 0.35, "RPBE": 0.38}}, "along [10-1-1]": {"migration_barrier_eV": {"r²SCAN": 5.62, "PBEsol": 5.5, "RPBE": 5.03}}, "segregation_energy_eV_negative_if_bound": {"r²SCAN": -6.31, "PBEsol": -6.09, "RPBE": -5.9}, "easiest_top_over_the_lowest_state_in_the_perfect_crystal_eV": {"r²SCAN": -5.86, "PBEsol": -5.74, "RPBE": -5.52}, "easiest_direction_less_the_perfect_crystal_eV": {"r²SCAN": -2.27, "PBEsol": -2.32, "RPBE": -1.88}, "agreement": "The methods agree on the sign. In r²SCAN, PBEsol and RPBE the migration barrier is lower along the boundary. They span 0.44 eV, or 19% of the largest.", "with_the_segregation_energy_counted": {"about": "That difference plus the segregation energy is the change in the activation energy of the flux that this defect carries, while it's dilute and in equilibrium with the perfect crystal. A strongly bound one soon fills its sites, and then gains less. Another defect may carry more.", "easiest_direction_less_the_perfect_crystal_eV": {"r²SCAN": -8.58, "PBEsol": -8.41, "RPBE": -7.79}, "agreement": "The methods agree on the sign. In r²SCAN, PBEsol and RPBE that flux has a lower activation energy along the boundary. They span 0.79 eV, or 9% of the largest."}, "log10_rates": {"about": "The common logarithm of (kT/h) exp(−E/kT), per second, with that migration barrier as E. The prefactor is assumed, and entropies and correlation are left out, so it may be off by a few powers of ten. It's for a defect that is already there.", "at_100_C": {"easiest direction": {"r²SCAN": 6.7, "PBEsol": 8.2, "RPBE": 7.8, "spread": 1.5}, "perfect crystal": {"r²SCAN": -24.0, "PBEsol": -23.2, "RPBE": -17.8, "spread": 6.2}}, "at_400_C": {"easiest direction": {"r²SCAN": 9.7, "PBEsol": 10.5, "RPBE": 10.3, "spread": 0.8}, "perfect crystal": {"r²SCAN": -7.3, "PBEsol": -6.8, "RPBE": -3.8, "spread": 3.5}}}}, "structures": {"of": "Al as an interstitial, at the boundary, relaxed in r²SCAN", "cell_A": [[5.873, 5.8473, 0.0], [-5.873, 5.8473, 0.0], [0.0, 0.0, 28.5803]], "boundary_at_z_A": 14.29, "symbols": "N Ta N Ta N Ta N Ta N Ta N Ta N Ta N Ta N Ta N Ta N Ta N Ta N Ta N Ta N Ta N Ta N Ta N Ta N Ta N Ta N Ta N Ta N Ta N Ta N Ta N Ta N Ta N Ta N Ta N Ta N Ta N Ta N Ta N Ta N Ta N Ta N Ta N Ta N Ta N Ta N Ta N Ta N Ta N Ta N Ta N Ta N Ta N Ta N Ta N Ta N Ta N Ta N Ta N Ta N Ta N Ta N Ta N Ta N Ta N Ta N Ta N Ta N Ta N Ta N Ta N Ta N Ta N Ta N Ta N Ta N Ta N Ta N Ta N Ta N Ta N Ta N Ta N Ta N Ta N Ta N Ta N Ta N Ta N Ta N Ta N Ta N Ta N Ta Al", "lowest_form_A": [[-2.94, 6.3, 0.2], [-1.47, 10.4, 0.21], [-2.94, 9.8, 1.61], [-2.94, 7.7, 1.79], [-1.47, 10.99, 26.83], [-1.47, 7.28, 27.57], [0.0, 0.46, 0.2], [1.47, 4.55, 0.21], [-0.0, 3.95, 1.61], [0.0, 1.85, 1.79], [1.47, 5.14, 26.83], [1.47, 1.44, 27.57], [-0.0, 6.3, 0.2], [1.47, 10.4, 0.21], [-0.0, 9.8, 1.61], [-0.0, 7.7, 1.79], [1.47, 10.99, 26.83], [1.47, 7.28, 27.57], [2.94, 6.3, 0.2], [4.4, 10.4, 0.21], [2.94, 9.8, 1.61], [2.94, 7.7, 1.79], [4.4, 10.99, 26.83], [4.4, 7.28, 27.57], [-1.47, 6.34, 2.82], [-1.47, 9.98, 3.14], [-2.94, 8.54, 4.0], [-2.94, 6.38, 4.37], [-1.47, 10.77, 5.23], [-1.47, 8.59, 5.65], [-2.94, 7.14, 6.48], [-2.94, 10.8, 6.9], [-1.47, 9.35, 7.74], [-1.47, 7.17, 8.15], [-2.94, 11.57, 8.99], [-2.94, 9.38, 9.41], [-1.47, 7.94, 10.23], [-1.47, 11.58, 10.64], [-2.93, 10.15, 11.54], [-2.93, 7.98, 11.93], [-1.46, 6.54, 12.54], [-1.42, 10.18, 13.28], [-2.89, 11.07, 14.51], [-1.45, 7.13, 14.48], [-2.92, 7.68, 15.92], [-2.87, 9.72, 16.13], [-1.48, 11.2, 17.14], [-1.45, 7.54, 17.45], [-2.93, 8.98, 18.3], [-2.94, 11.16, 18.69], [-1.46, 6.76, 19.55], [-1.47, 8.95, 19.96], [-2.94, 10.4, 20.79], [-2.94, 6.74, 21.21], [-1.47, 8.18, 22.05], [-1.47, 10.37, 22.46], [-2.94, 5.97, 23.3], [-2.94, 8.16, 23.72], [-1.47, 9.6, 24.55], [-1.47, 5.95, 24.96], [-2.94, 7.38, 25.83], [-2.94, 9.55, 26.25], [1.47, 0.49, 2.82], [1.47, 4.14, 3.14], [0.0, 2.7, 4.0], [0.0, 0.53, 4.37], [1.47, 4.92, 5.23], [1.47, 2.74, 5.65], [0.0, 1.29, 6.48], [0.0, 4.96, 6.9], [1.47, 3.51, 7.74], [1.47, 1.32, 8.14], [0.0, 5.72, 8.99], [0.0, 3.54, 9.41], [1.47, 2.1, 10.23], [1.47, 5.76, 10.68], [-0.0, 4.3, 11.54], [-0.0, 2.13, 11.93], [1.47, 0.76, 12.52], [1.47, 4.34, 13.21], [-0.04, 5.23, 14.51], [1.47, 1.36, 14.49], [-0.02, 1.83, 15.92], [-0.07, 3.87, 16.13], [1.47, 5.36, 17.06], [1.47, 1.68, 17.45], [-0.01, 3.14, 18.3], [-0.0, 5.31, 18.69], [1.47, 0.92, 19.54], [1.47, 3.1, 19.95], [0.0, 4.55, 20.79], [-0.0, 0.89, 21.21], [1.47, 2.34, 22.05], [1.47, 4.52, 22.46], [-0.0, 0.12, 23.3], [0.0, 2.31, 23.72], [1.47, 3.75, 24.55], [1.47, 0.1, 24.96], [0.0, 1.54, 25.83], [0.0, 3.71, 26.25], [1.47, 6.34, 2.82], [1.47, 9.98, 3.14], [0.0, 8.54, 4.0], [0.0, 6.38, 4.38], [1.47, 10.77, 5.23], [1.47, 8.59, 5.65], [0.0, 7.14, 6.48], [0.0, 10.8, 6.89], [1.47, 9.35, 7.74], [1.47, 7.17, 8.15], [-0.0, 11.57, 8.98], [-0.0, 9.38, 9.41], [1.47, 7.94, 10.23], [1.47, 11.6, 10.63], [-0.01, 10.17, 11.51], [-0.02, 7.94, 11.9], [1.47, 6.6, 12.61], [1.47, 10.44, 13.26], [-0.04, 11.31, 14.5], [1.47, 8.17, 14.31], [0.02, 7.71, 15.88], [-0.01, 9.88, 16.11], [1.47, 11.19, 17.14], [1.47, 7.6, 17.47], [0.0, 9.0, 18.31], [-0.01, 11.16, 18.7], [1.47, 6.77, 19.54], [1.47, 8.95, 19.97], [-0.0, 10.4, 20.8], [0.0, 6.73, 21.21], [1.47, 8.18, 22.05], [1.47, 10.37, 22.46], [0.0, 5.97, 23.3], [0.0, 8.16, 23.72], [1.47, 9.6, 24.55], [1.47, 5.94, 24.96], [0.0, 7.38, 25.83], [0.0, 9.55, 26.25], [4.4, 6.34, 2.82], [4.4, 9.98, 3.14], [2.94, 8.54, 4.0], [2.94, 6.38, 4.38], [4.4, 10.77, 5.23], [4.4, 8.59, 5.65], [2.94, 7.14, 6.48], [2.94, 10.8, 6.89], [4.4, 9.35, 7.74], [4.4, 7.17, 8.15], [2.94, 11.57, 8.98], [2.94, 9.38, 9.41], [4.4, 7.94, 10.23], [4.4, 11.58, 10.64], [2.95, 10.17, 11.51], [2.95, 7.94, 11.9], [4.4, 6.54, 12.54], [4.35, 10.18, 13.29], [2.97, 11.31, 14.5], [4.39, 7.13, 14.48], [2.92, 7.71, 15.88], [2.94, 9.88, 16.11], [4.42, 11.2, 17.14], [4.38, 7.54, 17.45], [2.93, 9.0, 18.31], [2.94, 11.16, 18.7], [4.4, 6.76, 19.55], [4.4, 8.95, 19.96], [2.94, 10.4, 20.8], [2.93, 6.73, 21.21], [4.4, 8.18, 22.05], [4.4, 10.37, 22.46], [2.94, 5.97, 23.3], [2.94, 8.16, 23.72], [4.4, 9.6, 24.55], [4.4, 5.94, 24.96], [2.94, 7.38, 25.83], [2.94, 9.55, 26.25], [1.47, 5.99, 15.31]], "top_of_the_easiest_route_A": [[-2.94, 6.3, 0.2], [-1.47, 10.4, 0.21], [-2.94, 9.8, 1.61], [-2.94, 7.7, 1.79], [-1.47, 10.99, 26.83], [-1.47, 7.28, 27.57], [0.0, 0.46, 0.2], [1.47, 4.55, 0.21], [0.0, 3.95, 1.61], [0.0, 1.85, 1.79], [1.47, 5.14, 26.83], [1.47, 1.44, 27.57], [0.0, 6.3, 0.2], [1.47, 10.4, 0.21], [0.0, 9.8, 1.61], [0.0, 7.7, 1.79], [1.47, 10.99, 26.83], [1.47, 7.28, 27.57], [2.94, 6.3, 0.2], [4.4, 10.4, 0.21], [2.94, 9.8, 1.61], [2.94, 7.7, 1.79], [4.4, 10.99, 26.83], [4.4, 7.28, 27.57], [-1.47, 6.33, 2.81], [-1.47, 9.97, 3.14], [-2.94, 8.52, 3.99], [-2.94, 6.36, 4.37], [-1.47, 10.74, 5.22], [-1.47, 8.56, 5.64], [-2.93, 7.11, 6.48], [-2.93, 10.77, 6.89], [-1.47, 9.32, 7.73], [-1.47, 7.13, 8.14], [-2.94, 11.53, 8.97], [-2.93, 9.34, 9.4], [-1.47, 7.89, 10.24], [-1.47, 11.56, 10.6], [-2.93, 10.15, 11.45], [-2.93, 7.84, 11.93], [-1.44, 6.44, 12.58], [-1.45, 10.37, 13.19], [-2.93, 11.39, 14.53], [-1.41, 6.58, 14.68], [-2.95, 7.74, 15.91], [-2.95, 10.01, 16.24], [-1.46, 11.24, 17.16], [-1.47, 7.61, 17.46], [-2.94, 9.04, 18.33], [-2.94, 11.21, 18.74], [-1.48, 6.8, 19.54], [-1.47, 8.98, 19.97], [-2.94, 10.43, 20.81], [-2.94, 6.76, 21.21], [-1.47, 8.21, 22.06], [-1.47, 10.39, 22.47], [-2.94, 5.99, 23.3], [-2.94, 8.17, 23.72], [-1.47, 9.61, 24.55], [-1.47, 5.96, 24.96], [-2.94, 7.39, 25.84], [-2.94, 9.56, 26.25], [1.47, 0.48, 2.81], [1.47, 4.12, 3.14], [0.0, 2.68, 3.99], [0.0, 0.51, 4.37], [1.47, 4.9, 5.22], [1.47, 2.72, 5.64], [0.0, 1.26, 6.47], [0.0, 4.92, 6.89], [1.47, 3.47, 7.73], [1.47, 1.29, 8.14], [0.0, 5.68, 8.98], [0.01, 3.49, 9.4], [1.48, 2.05, 10.23], [1.47, 5.71, 10.62], [0.01, 4.25, 11.5], [0.02, 2.07, 11.93], [1.46, 0.61, 12.54], [1.53, 4.43, 13.22], [0.12, 5.24, 14.47], [1.4, 0.94, 14.58], [0.0, 1.86, 15.9], [0.01, 3.96, 16.12], [1.44, 5.4, 17.16], [1.46, 1.75, 17.46], [-0.01, 3.18, 18.3], [-0.01, 5.35, 18.69], [1.47, 0.95, 19.55], [1.46, 3.13, 19.97], [-0.01, 4.58, 20.8], [-0.0, 0.91, 21.21], [1.46, 2.36, 22.06], [1.46, 4.54, 22.47], [-0.0, 0.14, 23.3], [-0.0, 2.33, 23.73], [1.47, 3.76, 24.55], [1.47, 0.11, 24.96], [-0.0, 1.54, 25.84], [-0.0, 3.71, 26.25], [1.47, 6.33, 2.81], [1.47, 9.97, 3.14], [0.0, 8.52, 3.99], [0.0, 6.36, 4.37], [1.47, 10.74, 5.22], [1.47, 8.56, 5.64], [0.0, 7.11, 6.48], [0.0, 10.77, 6.89], [1.47, 9.32, 7.73], [1.47, 7.14, 8.14], [0.01, 11.53, 8.97], [0.0, 9.34, 9.4], [1.46, 7.89, 10.23], [1.47, 11.53, 10.62], [0.01, 10.11, 11.48], [-0.02, 7.92, 11.95], [1.47, 6.52, 12.52], [1.47, 10.14, 13.22], [-0.04, 11.15, 14.49], [1.48, 7.17, 14.49], [-0.01, 7.69, 15.91], [-0.02, 9.81, 16.11], [1.46, 11.24, 17.07], [1.46, 7.57, 17.46], [-0.0, 9.02, 18.3], [0.0, 11.19, 18.69], [1.46, 6.8, 19.56], [1.47, 8.98, 19.96], [-0.0, 10.43, 20.8], [-0.01, 6.76, 21.21], [1.46, 8.21, 22.06], [1.47, 10.39, 22.46], [-0.0, 5.99, 23.3], [-0.0, 8.17, 23.73], [1.47, 9.61, 24.55], [1.47, 5.96, 24.96], [-0.0, 7.39, 25.84], [-0.0, 9.56, 26.25], [4.41, 6.33, 2.81], [4.41, 9.97, 3.14], [2.94, 8.52, 3.99], [2.94, 6.36, 4.37], [4.41, 10.75, 5.22], [4.41, 8.56, 5.64], [2.94, 7.11, 6.47], [2.94, 10.77, 6.89], [4.41, 9.32, 7.73], [4.41, 7.14, 8.13], [2.94, 11.52, 8.98], [2.94, 9.34, 9.39], [4.42, 7.9, 10.22], [4.41, 11.53, 10.64], [2.94, 10.09, 11.49], [2.93, 7.92, 11.9], [4.41, 6.54, 12.51], [4.42, 10.12, 13.21], [2.89, 11.06, 14.48], [4.39, 7.19, 14.48], [2.93, 7.74, 15.93], [2.92, 9.8, 16.12], [4.4, 11.26, 17.03], [4.4, 7.57, 17.46], [2.93, 9.03, 18.3], [2.93, 11.2, 18.67], [4.41, 6.8, 19.56], [4.4, 8.98, 19.96], [2.93, 10.43, 20.79], [2.93, 6.77, 21.22], [4.4, 8.21, 22.06], [4.4, 10.39, 22.46], [2.93, 5.99, 23.3], [2.93, 8.18, 23.73], [4.4, 9.61, 24.55], [4.4, 5.96, 24.96], [2.94, 7.39, 25.84], [2.94, 9.56, 26.25], [3.14, 2.79, 14.28]]}, "notes_on_the_results": {"doubts": ["For Al as an interstitial, at the boundary: its route along [10-1-1] passes a form with an atom on another element's site, and such routes weren't sought systematically.", "For Al as an interstitial, at the boundary: its lowest form also has Ta of the clean cell over 0.7 Å from any site, as when the guest pushes an atom aside or takes its place."]}, "run_times": ["search for forms and paths on the learned potential PET-MAD (177 atoms): 5,239 s on 16 vCPUs (AMD EPYC).", "r²SCAN relaxations of forms, paths and saddles in the DFT code, 15 runs (177 atoms): 51 to 190 s each on one H100.", "force constants on the learned potential PET-MAD, from which DFT's optimiser starts, 12 runs (177 atoms): 41 to 179 s each on 8 vCPUs (AMD EPYC, Intel Xeon).", "search for forms and paths on the learned potential PET-MAD, 17 runs (129 to 177 atoms): 2 to 4,368 s each on 8 vCPUs (AMD EPYC, Intel Xeon).", "r²SCAN single point, with a search for lower electronic states, in the DFT code, 19 runs (129 to 433 atoms): 38 to 129 s each on one H100.", "PBEsol stresses of the perfect crystal, for its lattice, in the DFT code (2 atoms): 7 s on 16 vCPUs (AMD EPYC).", "PBEsol single point, with a search for lower electronic states, in the DFT code, 5 runs (129 to 177 atoms): 25 to 44 s each on one H100.", "RPBE stresses of the perfect crystal, for its lattice, in the DFT code (2 atoms): 10 s on 16 vCPUs (AMD EPYC).", "RPBE single point, with a search for lower electronic states, in the DFT code, 5 runs (129 to 177 atoms): 28 to 47 s each on one H100.", "r²SCAN single point, with a search for lower electronic states, in the DFT code, 2 runs (128 to 176 atoms): 491 to 1,677 s each on 16 vCPUs (AMD EPYC, Intel Xeon 6975P-C).", "PBEsol single point, with a search for lower electronic states, in the DFT code, 2 runs (128 to 176 atoms): 308 to 1,180 s each on 16 vCPUs (AMD EPYC, Intel Xeon 6975P-C).", "RPBE single point, with a search for lower electronic states, in the DFT code, 2 runs (128 to 176 atoms): 261 to 1,127 s each on 16 vCPUs (AMD EPYC, Intel Xeon 6975P-C).", "r²SCAN relaxations of forms, paths and saddles in the DFT code, 8 runs (129 atoms): 327 to 4,635 s each on 8 vCPUs (AMD EPYC 9755).", "r²SCAN relaxation (129 atoms): 221 s on 8 vCPUs (AMD EPYC).", "r²SCAN relaxation (433 atoms): 32 s on one H100."]}